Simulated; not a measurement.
{"formula": "Sc6MoO12", "space_group": "R-3", "property": "lattice thermal conductivity", "of": {"temperature_K": 300}, "method": {"name": "the phonons' Boltzmann equation with three-phonon, four-phonon and isotope scattering, and wave-like tunnelling between branches, on forces from r²SCAN", "program": "The DFT code, phono3py 4.13 and FourPhonon 1.3, with our own scripts for the force constants", "known_error": "In our test of r²SCAN near 300 K on 44 crystals that are bonded in three dimensions, it lay typically 13% above single crystals' measured values and 50% above polycrystals', and one in ten was off by a factor of 2."}, "notes": ["The crystal is taken as perfectly ordered, and any mixing of its elements on one kind of site, as in a solid solution, would usually lower the conductivity, and greatly if their masses differ widely.", "The conductivity is a mean over directions, for the perfect lattice as it is at 0 K, whether or not that survives to this temperature.", "The force constants were fitted to the forces in 74 randomly displaced supercells, with Born charges found by perturbation theory with r²SCAN.", "The strongest bonds set the cubic forces' share, which says little of a loosely held atom.", "The carriers' medians are weighted by the heat that each mode carries, and that of the free path needn't be the product of the other two. These medians follow whichever modes still carry the heat, so more scattering can raise them.", "Branches are counted from the lowest at each wavevector.", "The phonons' mesh has 375 wavevectors, and a listed mode's share of the heat is that of all its equivalent wavevectors together. The modes nearest Γ also stand for the longer waves that the mesh misses, so their shares, and those of the lowest frequencies, depend on the mesh.", "Tunnelling between branches is in the conductivity, and is left out of the shares of the heat and of the medians.", "The grains' walls are taken to scatter every phonon. The values by axis within one grain have the bulk crystal's tunnelling.", "An element's sites are numbered in the order in which the structure lists them.", "Wavevectors q are in the reciprocal axes of the conventional cell. After ≡ comes the shortest equivalent one.", "The remaining notes are on the crystal's structure and ground state.", "The gap in r²SCAN is typically 20 to 30% too narrow, by our tests."], "structure": {"cell": {"a": 9.228, "c": 8.729}, "sites": [["Sc", "18f", 0.0336, 0.2504, 0.6391], ["Mo", "3a", 0, 0, 0], ["O", "18f", 0.0251, 0.185, 0.8798], ["O", "18f", 0.0245, 0.217, 0.3946]], "relaxed_in": "r²SCAN", "starting_structure": "a calculated one from the Alexandria database"}, "values": {"conductivity_W_per_m_K": 5.1, "conductivity_by_axis_W_per_m_K": {"a": 4.4, "b": 4.4, "c": 6.3}, "isotopically_pure_conductivity_W_per_m_K": 5.1, "conductivity_in_100_nm_grains_W_per_m_K": 3.7, "conductivity_by_axis_within_one_100_nm_grain_W_per_m_K": {"a": 3.3, "b": 3.3, "c": 4.5}, "frequency_below_which_heat_is_carried_in_100_nm_grains_cm-1": {"50%": 88, "90%": 283}, "percent_of_heat_by_the_lowest_three_branches_in_100_nm_grains": 68, "lattice_thermal_diffusivity_mm2_per_s": 1.8, "isochoric_heat_capacity_MJ_per_m3_K": 2.77, "heat_carriers": {"median_free_path_nm": 44, "median_speed_km_per_s": 4.3, "median_lifetime_ps": 7.6, "percent_of_heat_capacity_that_carries_half_the_heat": 0.37}, "frequency_below_which_heat_is_carried_cm-1": {"50%": 70, "90%": 230}, "percent_of_heat_by_frequency_cm-1": {"0 to 50": 26, "50 to 100": 48, "100 to 150": 10, "150 to 200": 5, "200 to 250": 4, "250 to 300": 2, "300 to 350": 2, "over 350": 4}, "percent_of_heat_by_branch": {"1": 23, "2": 32, "3": 23, "4": 2, "5": 2, "6": 2, "7 to 57": 17}, "modes_that_carry_the_most_heat": [{"branch": 2, "at": "q = (1/5, 0, 0)", "equivalent_wavevectors": 6, "frequency_cm-1": 41, "speed_km_per_s": 4.9, "lifetime_ps": 32, "percent_of_heat": 10.3}, {"branch": 3, "at": "q = (1/5, 0, 0)", "equivalent_wavevectors": 6, "frequency_cm-1": 65, "speed_km_per_s": 7.4, "lifetime_ps": 10, "percent_of_heat": 7.8}, {"branch": 3, "at": "q = (0, 1/5, 1/5)", "equivalent_wavevectors": 6, "frequency_cm-1": 95, "speed_km_per_s": 7.8, "lifetime_ps": 7.8, "percent_of_heat": 5.4}, {"branch": 3, "at": "q = (1/5, 0, 1/5)", "equivalent_wavevectors": 6, "frequency_cm-1": 88, "speed_km_per_s": 7.2, "lifetime_ps": 6.4, "percent_of_heat": 3.8}, {"branch": 1, "at": "q = (1/5, 0, 0)", "equivalent_wavevectors": 6, "frequency_cm-1": 31, "speed_km_per_s": 3.9, "lifetime_ps": 18, "percent_of_heat": 3.7}, {"branch": 2, "at": "q = (1/5, 0, 1/5)", "equivalent_wavevectors": 6, "frequency_cm-1": 53, "speed_km_per_s": 4.5, "lifetime_ps": 16, "percent_of_heat": 3.7}, {"branch": 1, "at": "q = (0, 0, 1/5)", "equivalent_wavevectors": 2, "frequency_cm-1": 35, "speed_km_per_s": 4.6, "lifetime_ps": 37, "percent_of_heat": 3.5}, {"branch": 2, "at": "q = (0, 0, 1/5)", "equivalent_wavevectors": 2, "frequency_cm-1": 35, "speed_km_per_s": 4.6, "lifetime_ps": 37, "percent_of_heat": 3.5}], "heat_capacity_weighted_anharmonic_linewidth_percent_of_frequency": 3.4, "cubic_forces_at_classical_thermal_displacements_percent_of_harmonic": 15, "four_phonon_percent_of_heat_carrying_phonons_scattering": 10, "tunnelling_percent_of_conductivity": 18}, "ground_state": {"method": "r²SCAN", "program": "dft", "energy_above_hull_meV_per_atom": 9, "magnetic_order": "none"}, "notes_on_the_results": {"notes": ["The conductivity would be 9% higher without four-phonon scattering, and unchanged in the relaxation-time approximation.", "Our own correction for the longest sound waves, which phono3py's mesh samples poorly, gives 17% of the conductivity.", "Tunnelling isn't calculated again for the mean values without four-phonon scattering, with one isotope of each element and in grains, but is held at 0.92 W/(m K).", "By the fitted force constants, the lowest optical mode at Γ is 129 cm⁻¹, moving the atoms mostly perpendicular to c, with 51% of its kinetic energy on O (47% on O1) and 40% on Sc; and the lowest mode of the waves that double the cell, at q = (0, 1/2, 1) ≡ (1/2, 1/2, 0), is 69 cm⁻¹, moving the atoms mostly perpendicular to c, with 61% of its kinetic energy on Sc and 39% on O (24% on O1 and 15% on O2).", "A separate calculation of its harmonic spectrum, by frozen waves, found no imaginary mode at its own wavevectors."]}, "run_times": {"this_property": ["Drawing of randomly displaced supercells: 2 s on 4 vCPUs (AMD EPYC).", "r²SCAN single point, 66 runs: from 9 s (76 atoms, 4 k-points) to 27 s (95 atoms, 4 k-points) on 16 vCPUs (AMD EPYC), summing to 16 min.", "r²SCAN single point, 12 runs: from 15 s (57 atoms, 4 k-points) to 20 s (76 atoms, 2 k-points) on 4 vCPUs (AMD EPYC), summing to 3.4 min.", "r²SCAN DFPT permittivity and Born charges with their ground state (19 atoms, 81 k-points, further k-points of its own for the field's response): 10 s on 16 vCPUs (AMD EPYC).", "phono3py and FourPhonon, phonon Boltzmann transport with three-phonon scattering and randomly sampled four-phonon processes, after a fit of force constants to given forces (19 atoms, 375 three-phonon q-points): 3.0 min on 16 vCPUs (Intel Xeon).", "Together these used 5.3 vCPU-hours."]}}